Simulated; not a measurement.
{"material": "amorphous Hf₅₉Si₃₀Al₁₁ oxide", "nominal_atomic_percent": {"Al": 3.74, "Hf": 20.03, "O": 66.04, "Si": 10.19}, "how_its_cells_were_made": "The learned potential PET-MAD-S 1.6 cooled 6 melts of about 100 atoms (starting temperature 4300 to 4500 K) at 96 to 99 K/ps, with its pressure corrected to DFT's, to 45% of their starting temperature, and then to 300 K in a few ps. VASP, in r²SCAN+rVV10 without spin, then relaxed each glass's atoms and volume at 0 K. Springs kept the hot anions from pairing. So fast a quench leaves more disorder than a real glass has, and the composition may really crystallise or unmix.", "cell": "Number 5 of 6. One cell's values scatter about the glass's.", "atoms_in_the_cell": {"Al": 2, "Hf": 20, "O": 65, "Si": 11}, "structure": {"method": "A learned potential's quench, last relaxed in r²SCAN+rVV10 by our DFT code.", "cubic_cell_side_angstrom": 10.711, "positions_angstrom": {"Al": [[5.8, 4.75, 5.82], [5.87, 9.14, 7.48]], "Hf": [[2.2, 8.12, 9.92], [7.52, 9.21, 9.89], [4.75, 8.64, 1.76], [4.22, 0.66, 9.11], [0.99, 9.47, 7.35], [6.2, 9.67, 4.46], [6.64, 4.18, 1.08], [2.36, 3.57, 2.44], [6.29, 1.72, 6.34], [9.85, 3.98, 2.78], [8.85, 4.49, 5.99], [8.56, 1.43, 0.34], [8.67, 1.29, 4.23], [9.5, 1.16, 8.02], [8.84, 7.96, 6.74], [3.94, 7.05, 6.68], [8.12, 4.53, 8.83], [2.24, 1.24, 6.13], [0.68, 6.61, 4.45], [7.72, 6.67, 3.45]], "O": [[5.48, 9.86, 9.06], [10.7, 7.94, 5.84], [4.41, 4.99, 7.05], [9.1, 8.02, 9.96], [0.17, 6.97, 8.23], [9.53, 5.83, 4.16], [8.49, 6.03, 7.36], [7.67, 8.07, 5.16], [4.22, 2.04, 2.77], [8.3, 10.09, 3.58], [9.51, 5.41, 9.92], [8.95, 2.15, 2.27], [6.02, 7.88, 0.09], [4.64, 4.15, 1.02], [0.84, 2.2, 2.25], [5.55, 10.51, 2.02], [10.39, 10.37, 1.98], [2.06, 5.18, 8.21], [10.08, 1.62, 9.91], [2.87, 0.13, 7.77], [4.19, 1.3, 0.29], [3.65, 4.58, 3.5], [8.14, 10.07, 0.97], [2.15, 4.36, 0.62], [7.92, 0.41, 9.3], [0.79, 7.02, 0.06], [4.89, 6.2, 4.93], [4.09, 9.29, 3.71], [6.94, 3.84, 6.97], [2.09, 9.88, 5.49], [3.89, 6.24, 10.26], [3.43, 9.09, 0.34], [5.29, 3.23, 5.06], [6.38, 8.17, 2.99], [10.67, 0.8, 4.32], [6.43, 5.42, 9.99], [9.32, 3.33, 7.79], [6.63, 1.05, 4.32], [3.83, 3.75, 9.33], [7.38, 8.46, 8.04], [2.08, 10.67, 2.98], [8.34, 4.98, 1.99], [6.07, 5.52, 2.66], [5.34, 1.78, 8.06], [9.1, 7.89, 2.41], [9.66, 9.72, 7.49], [4.29, 1.02, 5.41], [1.04, 9.51, 9.32], [1.68, 8.08, 3.6], [2.6, 8.02, 7.89], [2.09, 6.43, 5.97], [5.21, 7.23, 8.3], [7.84, 3.24, 10.37], [2.53, 2.52, 4.47], [2.72, 2.86, 7.14], [0.96, 4.85, 3.12], [9.36, 3.23, 4.51], [6.47, 2.17, 1.41], [6.52, 10.39, 6.42], [4.96, 8.59, 6.06], [3.91, 6.94, 2.38], [0.54, 0.86, 7.11], [0.11, 5.12, 6.23], [8.36, 1.51, 6.26], [7.27, 5.28, 4.97]], "Si": [[0.63, 0.68, 2.86], [5.43, 6.71, 9.81], [4.6, 5.86, 3.33], [3.28, 4.13, 7.87], [1.04, 5.96, 7.23], [4.15, 2.28, 4.38], [9.02, 9.48, 2.25], [5.12, 1.29, 1.6], [10.2, 6.85, 9.83], [2.49, 9.43, 3.97], [3.56, 4.64, 10.66]]}}, "density": {"method": "The volume that VASP's r²SCAN+rVV10 gave after the learned potential's quench.", "known_error": "It was 4% from the measured density (root mean square) in 45 oxide glasses and dense films.", "g_per_cm3": 6.72}, "thermal_conductivity": {"method": "Calculated by the harmonic theory of Allen and Feldman, in r²SCAN+rVV10 without spin, by our plane-wave PAW DFT code. That relaxed the cell's atoms again at its volume, to 0.003 eV/Å, and found its force constants by perturbation theory, at 500 eV and Γ. They were interpolated to 4×4×4 wavevectors, with the long-ranged forces of the Born charges. A mode's diffusivity sums its couplings to the others by the heat flux, and we gave that sum's delta function a Gaussian's standard deviation of 1.3 meV, which is four spacings of the lower half of the modes. The modes have Bose–Einstein statistics, and the structure is frozen at every temperature. Anharmonicity, the long free paths of sound waves, any electrons' heat and a film's interfaces are left out.", "known_error": "It usually reads low, and it failed its check on films. For about 55 bulk oxide glasses at room temperature, it gave a median 0.8 of the measured value, and 0.65 to 1.1 for eight in ten. About a quarter of those were measured as diffusivities, which we multiplied by our own heat capacities. For 19 oxide and nitride films the median was 0.8 too, but that range was 0.5 to 1.6, and it predicted the changes between one laboratory's films no better than assuming none. In–Zn and In–Ga–Zn oxides read 0.45 to 0.75, and no oxide of Hf or Zr could be checked. Other temperatures are nearly unchecked, and the cold values can be much lower still, as Si₃N₄'s was at 100 K.", "cautions": ["Some of these results are doubtful; see the notes after them."], "at_300_k_w_per_m_k": 0.718, "along_x_y_and_z_at_300_k_w_per_m_k": [0.724, 0.726, 0.705], "by_temperature_w_per_m_k": {"100 K": 0.358, "150 K": 0.492, "200 K": 0.591, "250 K": 0.664, "300 K": 0.718, "400 K": 0.789, "500 K": 0.831, "600 K": 0.857}, "notes_on_the_results": {"cautions": ["In this cell, some interpolated modes away from Γ are imaginary, and are left out."]}}, "dielectric_response": {"method": "Perturbation theory in r²SCAN+rVV10 by our DFT code, on a shifted 2×2×2 mesh, with the ions' part from the harmonic modes at Γ. One soft mode can dominate that part in a cell.", "known_error": "These weren't themselves checked against measurements. In 356 oxide cells both constants were a median 2% above those of a method in VASP, whose static constant erred by about 25% against measured oxides. That one was 1.6 to 1.8 times too high for five of nine films with much La or Zr, and only 0.4 to 0.6 of the four highest measured constants, those of Nb₂O₅, SrTa₂O₆, LaLuO₃ and a bismuth borate.", "electronic_dielectric_constant": 3.53, "static_dielectric_constant": 13.4, "mean_born_charges_e": {"Al": 2.85, "Hf": 4.81, "O": -2.16, "Si": 3.52}}, "run_times": ["r²SCAN+rVV10 relaxation, perturbation theory with a field and Allen–Feldman sums in our DFT code (98 atoms): 647 s on 16 vCPUs (AMD EPYC)."]}